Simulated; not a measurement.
{"material": "amorphous B₀.₉Si₀.₁O₁.₅₅ on GaN", "family": "amorphous insulators on GaN and silicon carbide", "design": {"channel": "GaN", "host": "B", "guest": "Si", "share": 0.1, "nitrogen": 0}, "what": "one cell of amorphous B₀.₉Si₀.₁O₁.₅₅", "formula": "B46O79Si5", "method": "Quenched from the melt with the learned potential PET-MAD, which also gave the vibrations, and relaxed with its cell in r²SCAN (our DFT code). The gap with vibrations is from one snapshot, so its difference from the gap at rest is noisy. A gap is at Γ. It passes over one filled level for every 20 anions, and up to as many empty ones that are spread over fewer than ten atoms. The optical permittivity is from r²SCAN in VASP.", "check_against_measurements": {"summary": "Barriers for holes were compared with 18 photoemission values from three groups, mostly of simple oxides on GaN. A change of insulator within one group's values was 0.63 eV off, against 1.03 eV for predicting no change, but among the metal oxides alone it was hardly better than predicting no change. Barriers for electrons failed the same check (1.6 eV off, no better than no change), and oxynitrides, the interface's own dipole and the other properties are unchecked.", "properties": {"barrier for holes": {"bar": "missed, with an error in a change of 0.63 eV, where 0.5 was allowed and predicting no change gives 1.03", "least_change_taken_as_resolved": "0.65 eV"}}, "failed": {"barrier for electrons": "an error in a change of 1.63 eV, against a bar of 0.50 and 1.60 for predicting no change"}}, "known_limit": "Against 12 measured cases on GaN and SiC, ten of this method's conduction edges were within about 0.8 eV, as often high as low. MgO's was about 3 eV too low, and that of an oxide of Al and Ti 1.5 eV too high. So a change in the barrier for electrons between insulators was no better than predicting none.", "caveats": ["By our own rule, a cell is partly crystallised if its cations' strongest Bragg peak is over half a perfect crystal's. Glassy ones have 0.15 to 0.4 of it, and some lie between.", "The hybrid's gaps of these glasses can miss those of real films by about 2 eV either way. Silica's is 9.9 eV against a measured 8.9 (Afanas'ev and Stesmans, 2000), and MgO's barriers on GaN are 2.3 eV for holes and 0.1 for electrons, against a measured 1.2 and 2.8 (Supardan and colleagues, 2019)."], "quench_ps": 14.1, "partly_crystallised": false, "density_g_cm3": 1.536, "optical_permittivity_zz": 1.89, "gap_ev": {"r2scan": 6.702, "hse06": 7.701, "dielectric_dependent_pbe0": 11.248, "dielectric_dependent_pbe0_with_vibrations": 10.724}, "cations": {"B": {"anions_around": 3.0, "median_bond_angstrom": 1.364}, "Si": {"anions_around": 4.0, "median_bond_angstrom": 1.62}}, "largest_force_left_ev_angstrom": 0.054, "structure_from_learned_potential": {"lattice_angstrom": [[12.251, 0.0, 0.0], [0.0, 12.251, 0.0], [0.0, 0.0, 12.251]], "sites_fractional": [["O", 0.3696, 0.1444, 0.3091], ["O", 0.1985, 0.7177, 0.3152], ["B", 0.4347, 0.0085, 0.6824], ["O", 0.8589, 0.4317, 0.5886], ["O", 0.8804, 0.5284, 0.7519], ["B", 0.3247, 0.0589, 0.0827], ["O", 0.8438, 0.0517, 0.5229], ["O", 0.2122, 0.3975, 0.6196], ["O", 0.6792, 0.4293, 0.4683], ["B", 0.5509, 0.0127, 0.8369], ["O", 0.6366, 0.7882, 0.2275], ["B", 0.9285, 0.23, 0.1099], ["O", 0.7767, 0.0996, 0.6971], ["B", 0.1316, 0.767, 0.2417], ["O", 0.353, 0.7768, 0.7533], ["B", 0.0314, 0.9527, 0.6412], ["O", 0.9724, 0.9954, 0.3666], ["B", 0.0557, 0.0903, 0.1652], ["B", 0.952, 0.3035, 0.3867], ["O", 0.184, 0.1444, 0.608], ["B", 0.6099, 0.3366, 0.7483], ["B", 0.1593, 0.4355, 0.0153], ["B", 0.3116, 0.9482, 0.9218], ["B", 0.1468, 0.1728, 0.7104], ["O", 0.4274, 0.6774, 0.899], ["O", 0.9003, 0.6521, 0.0926], ["B", 0.3465, 0.4814, 0.98], ["O", 0.4286, 0.5395, 0.0285], ["O", 0.394, 0.4089, 0.5567], ["B", 0.1888, 0.3506, 0.1886], ["B", 0.3619, 0.6361, 0.492], ["O", 0.4878, 0.3686, 0.3907], ["O", 0.6279, 0.4594, 0.2546], ["O", 0.6856, 0.8597, 0.6295], ["O", 0.6706, 0.0814, 0.0953], ["O", 0.3211, 0.6842, 0.5859], ["O", 0.0239, 0.3863, 0.3941], ["O", 0.6576, 0.4151, 0.6838], ["B", 0.3465, 0.1515, 0.417], ["B", 0.116, 0.3702, 0.6702], ["B", 0.964, 0.3987, 0.9828], ["Si", 0.7352, 0.3868, 0.5787], ["O", 0.005, 0.1877, 0.1819], ["Si", 0.9014, 0.0966, 0.4134], ["O", 0.3838, 0.8631, 0.9246], ["B", 0.1976, 0.9677, 0.2005], ["B", 0.9258, 0.4653, 0.6719], ["O", 0.4627, 0.0531, 0.7806], ["O", 0.7465, 0.2529, 0.5802], ["O", 0.2548, 0.2853, 0.2501], ["O", 0.6654, 0.2646, 0.3287], ["O", 0.8003, 0.5971, 0.9099], ["O", 0.5064, 0.7082, 0.0774], ["O", 0.0497, 0.9323, 0.5337], ["B", 0.1591, 0.9905, 0.7925], ["B", 0.5406, 0.682, 0.5486], ["O", 0.3574, 0.3348, 0.7328], ["O", 0.2943, 0.591, 0.4182], ["O", 0.3642, 0.395, 0.9128], ["O", 0.5101, 0.9476, 0.6249], ["O", 0.9694, 0.8076, 0.41], ["O", 0.2403, 0.5108, 0.9999], ["B", 0.6087, 0.0137, 0.0316], ["O", 0.938, 0.9981, 0.6836], ["B", 0.7811, 0.0807, 0.0973], ["B", 0.8559, 0.5157, 0.8588], ["B", 0.6879, 0.5426, 0.2132], ["O", 0.8045, 0.1309, 0.3297], ["B", 0.3201, 0.3785, 0.6375], ["Si", 0.7821, 0.6357, 0.0344], ["O", 0.3787, 0.2356, 0.4835], ["B", 0.9364, 0.9449, 0.0888], ["O", 0.4728, 0.6357, 0.4737], ["O", 0.3371, 0.043, 0.9744], ["O", 0.2158, 0.9339, 0.8686], ["O", 0.5756, 0.0556, 0.9346], ["O", 0.0608, 0.4531, 0.9669], ["O", 0.3364, 0.162, 0.1214], ["O", 0.7145, 0.5445, 0.1048], ["O", 0.2938, 0.9688, 0.1456], ["Si", 0.607, 0.7907, 0.0988], ["O", 0.33, 0.0247, 0.65], ["B", 0.7722, 0.2382, 0.3306], ["B", 0.7234, 0.1937, 0.6728], ["B", 0.3185, 0.1966, 0.2258], ["B", 0.7155, 0.7779, 0.5614], ["O", 0.8229, 0.7759, 0.5294], ["O", 0.8795, 0.4206, 0.9144], ["O", 0.0344, 0.4453, 0.6688], ["O", 0.9532, 0.3279, 0.0668], ["O", 0.101, 0.2735, 0.7248], ["B", 0.3905, 0.7234, 0.6639], ["B", 0.4193, 0.3648, 0.8217], ["O", 0.7914, 0.7921, 0.3386], ["B", 0.2682, 0.0788, 0.5754], ["O", 0.0218, 0.017, 0.0868], ["O", 0.5019, 0.7144, 0.649], ["B", 0.8532, 0.049, 0.6331], ["O", 0.1483, 0.068, 0.2216], ["O", 0.5299, 0.3641, 0.8199], ["O", 0.6462, 0.2303, 0.7454], ["B", 0.6011, 0.9096, 0.6809], ["B", 0.7153, 0.7331, 0.2837], ["O", 0.5766, 0.9124, 0.0628], ["B", 0.8602, 0.7855, 0.425], ["O", 0.7247, 0.6226, 0.2825], ["O", 0.9752, 0.205, 0.4352], ["B", 0.4546, 0.6444, 0.0035], ["O", 0.1432, 0.8765, 0.2283], ["O", 0.2909, 0.069, 0.4662], ["Si", 0.615, 0.3838, 0.361], ["O", 0.9541, 0.8366, 0.0763], ["B", 0.3881, 0.7731, 0.8592], ["O", 0.1486, 0.1023, 0.7963], ["O", 0.8331, 0.1792, 0.0878], ["O", 0.1832, 0.3448, 0.0777], ["B", 0.1983, 0.6216, 0.3706], ["O", 0.055, 0.7085, 0.1858], ["O", 0.6471, 0.6994, 0.5222], ["B", 0.9991, 0.9116, 0.4371], ["B", 0.9698, 0.7352, 0.1188], ["O", 0.7123, 0.7476, 0.0307], ["O", 0.1132, 0.9294, 0.7117], ["O", 0.8511, 0.3196, 0.3382], ["B", 0.0885, 0.4568, 0.3384], ["O", 0.613, 0.9317, 0.7898], ["O", 0.1085, 0.5566, 0.3817], ["O", 0.8312, 0.9803, 0.0989], ["O", 0.1316, 0.4323, 0.2384], ["B", 0.421, 0.3391, 0.4741]]}, "structure_after_r2scan": {"lattice_angstrom": [[12.399, -0.647, -0.007], [-0.647, 13.126, -0.058], [-0.007, -0.058, 12.667]], "sites_fractional": [["O", 0.3568, 0.1218, 0.3143], ["O", 0.1347, 0.7083, 0.3633], ["B", 0.4228, 0.0248, 0.716], ["O", 0.878, 0.4651, 0.6408], ["O", 0.9477, 0.4357, 0.8121], ["B", 0.2813, 0.0348, 0.0965], ["O", 0.8244, 0.0763, 0.5321], ["O", 0.2386, 0.4169, 0.6197], ["O", 0.7399, 0.4344, 0.4845], ["B", 0.5202, 0.9746, 0.865], ["O", 0.6327, 0.7345, 0.1597], ["B", 0.9545, 0.1938, 0.1284], ["O", 0.7886, 0.1235, 0.7063], ["B", 0.1068, 0.7711, 0.2854], ["O", 0.2949, 0.7993, 0.7529], ["B", 0.0093, 0.9715, 0.6217], ["O", 0.9359, 0.0079, 0.3785], ["B", 0.0493, 0.0576, 0.2104], ["B", 0.976, 0.29, 0.38], ["O", 0.2294, 0.1874, 0.6077], ["B", 0.6212, 0.333, 0.7434], ["B", 0.2074, 0.4086, 0.0205], ["B", 0.2494, 0.9483, 0.9182], ["B", 0.1671, 0.199, 0.6969], ["O", 0.3605, 0.6992, 0.8848], ["O", 0.9259, 0.6604, 0.0742], ["B", 0.3675, 0.4847, 0.9143], ["O", 0.4523, 0.5591, 0.9283], ["O", 0.3653, 0.3882, 0.4879], ["B", 0.2358, 0.3363, 0.1919], ["B", 0.2987, 0.6516, 0.5095], ["O", 0.5414, 0.4107, 0.4126], ["O", 0.6971, 0.4686, 0.2791], ["O", 0.6493, 0.8954, 0.6286], ["O", 0.6998, 0.0538, 0.044], ["O", 0.2613, 0.6943, 0.6006], ["O", 0.0692, 0.3493, 0.3668], ["O", 0.6672, 0.4103, 0.6812], ["B", 0.382, 0.1597, 0.4128], ["B", 0.1429, 0.3832, 0.6656], ["B", 0.006, 0.3609, 0.0257], ["Si", 0.769, 0.3995, 0.6016], ["O", 0.0055, 0.1481, 0.2094], ["Si", 0.8838, 0.1075, 0.4229], ["O", 0.2943, 0.8573, 0.9313], ["B", 0.1823, 0.9545, 0.2417], ["B", 0.9624, 0.4491, 0.7067], ["O", 0.4314, 0.0144, 0.8233], ["O", 0.7888, 0.2778, 0.6078], ["O", 0.2784, 0.2656, 0.2534], ["O", 0.6872, 0.2844, 0.3496], ["O", 0.8468, 0.5411, 0.92], ["O", 0.5258, 0.7261, 0.9793], ["O", 0.9924, 0.9186, 0.5289], ["B", 0.1475, 0.0198, 0.7597], ["B", 0.4751, 0.7334, 0.5449], ["O", 0.4124, 0.3587, 0.662], ["O", 0.2323, 0.5896, 0.4468], ["O", 0.3652, 0.4159, 0.8327], ["O", 0.498, 0.9906, 0.649], ["O", 0.8993, 0.8309, 0.383], ["O", 0.2814, 0.4813, 0.9799], ["B", 0.64, 0.9663, 0.011], ["O", 0.9315, 0.0218, 0.6727], ["B", 0.7966, 0.0618, 0.0955], ["B", 0.9026, 0.4579, 0.9059], ["B", 0.7354, 0.5461, 0.2158], ["O", 0.793, 0.1451, 0.3439], ["B", 0.3358, 0.3858, 0.5913], ["Si", 0.8147, 0.6053, 0.0233], ["O", 0.451, 0.2464, 0.4245], ["B", 0.9104, 0.9251, 0.1481], ["O", 0.4066, 0.6701, 0.4833], ["O", 0.2674, 0.0244, 0.9908], ["O", 0.1819, 0.9586, 0.835], ["O", 0.5397, 0.9799, 0.9694], ["O", 0.1014, 0.4143, 0.9954], ["O", 0.3108, 0.1312, 0.1333], ["O", 0.7558, 0.5289, 0.1118], ["O", 0.2552, 0.9521, 0.1621], ["Si", 0.6422, 0.7537, 0.0339], ["O", 0.3366, 0.0712, 0.6822], ["B", 0.7853, 0.2486, 0.3419], ["B", 0.7471, 0.2136, 0.6867], ["B", 0.3145, 0.172, 0.2327], ["B", 0.6567, 0.8326, 0.5444], ["O", 0.7546, 0.8418, 0.4953], ["O", 0.9123, 0.3918, 0.9884], ["O", 0.0624, 0.4465, 0.6634], ["O", 0.0073, 0.2837, 0.0968], ["O", 0.1225, 0.2886, 0.7114], ["B", 0.331, 0.7526, 0.6658], ["B", 0.4367, 0.3766, 0.7666], ["O", 0.7166, 0.8039, 0.3155], ["B", 0.306, 0.12, 0.5941], ["O", 0.0134, 0.9732, 0.1484], ["O", 0.4398, 0.7691, 0.6403], ["B", 0.8488, 0.0726, 0.6365], ["O", 0.141, 0.0474, 0.2657], ["O", 0.5322, 0.3475, 0.8026], ["O", 0.6641, 0.2405, 0.7496], ["B", 0.5771, 0.9364, 0.6911], ["B", 0.7022, 0.7278, 0.2424], ["O", 0.6786, 0.8736, 0.0148], ["B", 0.7885, 0.82, 0.396], ["O", 0.7538, 0.6425, 0.2597], ["O", 0.9762, 0.203, 0.4395], ["B", 0.4463, 0.6623, 0.9334], ["O", 0.1465, 0.8711, 0.2979], ["O", 0.3476, 0.103, 0.4981], ["Si", 0.6662, 0.4013, 0.3811], ["O", 0.8933, 0.8214, 0.1397], ["B", 0.3168, 0.7867, 0.8575], ["O", 0.147, 0.1239, 0.7699], ["O", 0.86, 0.153, 0.0839], ["O", 0.2432, 0.3355, 0.0849], ["B", 0.1506, 0.6085, 0.38], ["O", 0.0455, 0.7353, 0.201], ["O", 0.5775, 0.76, 0.5103], ["B", 0.9451, 0.9187, 0.4333], ["B", 0.957, 0.7411, 0.1397], ["O", 0.733, 0.6863, 0.9852], ["O", 0.1068, 0.9705, 0.669], ["O", 0.8795, 0.3149, 0.3368], ["B", 0.1176, 0.4314, 0.314], ["O", 0.59, 0.9306, 0.7982], ["O", 0.0908, 0.5283, 0.3336], ["O", 0.8233, 0.9799, 0.1518], ["O", 0.1916, 0.418, 0.2375], ["B", 0.4524, 0.3483, 0.4423]]}, "run_times": ["r²SCAN and HSE06 on the channel's crystal in our DFT code (4 atoms): 11 s on 16 vCPUs (Intel Xeon).", "melt, quench and vibrations of the glass with PET-MAD, 6 runs (130 atoms): 2,673 to 3,858 s each on 4 vCPUs (AMD EPYC).", "r²SCAN relaxation of the glass in our DFT code, 6 runs (130 atoms): 301 to 851 s each on 16 vCPUs (AMD EPYC).", "levels of the glass in our DFT code, once with HSE06 and twice with dielectric-dependent PBE0, 6 runs (130 atoms): 257 to 444 s each on 16 vCPUs (AMD EPYC).", "melt and quench of the insulator on the channel with PET-MAD, 10 runs (312 atoms): 668 to 2,491 s each on 16 vCPUs (AMD EPYC, Intel Xeon).", "r²SCAN relaxation of the stack in our DFT code, 10 runs (402 atoms): 448 to 689 s each on 16 vCPUs (AMD EPYC, Intel Xeon)."]}